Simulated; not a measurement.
{"formula": "Gd3Bi5O12", "space_group": "I-43m", "property": "Mössbauer parameters", "of": {"nucleus": "155Gd"}, "method": {"name": "r²SCAN", "program": "dft", "known_error": "In our tests its isomer shifts missed 17 measured ones by 0.02 mm/s on average, of a range of 0.7."}, "notes": ["The parameters are for atoms at rest. Velocities are for the γ ray of 86.5 keV. The coupling is eQVzz, for the ground level's tabulated quadrupole moment Q of +1270 mb (Stone, IAEA, INDC(NDS)-0833, 2021).", "The isomer shift is against a source in SmPd₃, from the density at the nucleus by a straight line that is fitted to the measured shifts of 17 sites. Thirteen of those sites are in closely related silicides, and none is in an oxide. In our tests on three metals, Vzz was 0.4 to 1.6 times the measured one.", "Spin–orbit coupling is left out, which can move the gradients at and beside Gd and Bi. In our tests it moved some heavy elements' by next to nothing, and Bi's in Bi₂Se₃ by over half.", "The gradients are those of the magnetic state, whose order, uneven filling of the orbitals or slight distortion can give a site a gradient or an asymmetry that the structure's symmetry forbids.", "The remaining notes are on the crystal's structure and ground state.", "With spin–orbit coupling a gap in r²SCAN is usually too narrow, so it needn't be nearer the real one than the gap without.", "r²SCAN can choose the wrong magnetic order, or give one to a crystal that really has none."], "caution": "The crystal's structure or ground state is in some doubt; see the notes after the results.", "values": {"sites": {"Gd": {"isomer_shift_mm_per_s": 0.53, "quadrupole_coupling_mm_per_s": -8.0, "Vzz_1e21_V_per_m2": -18.2, "asymmetry": 0.0, "Vzz_axis": "along ⟨100⟩"}}}, "structure": {"cell": {"a": 11.077}, "sites": [["Gd", "12d", 0.25, 0.5, 0], ["Bi", "8c", 0.24, 0.24, 0.24], ["Bi", "12e", 0.2811, 0, 0], ["O", "24g", 0.1048, 0.1048, 0.395], ["O", "24g", 0.1374, 0.1374, 0.6561]], "relaxed_in": "r²SCAN", "starting_structure": "a guess, made by putting other elements into a known structure and scaling its cell"}, "ground_state": {"method": "r²SCAN", "program": "dft", "energy_above_hull_meV_per_atom": 0, "magnetic_order": "ferrimagnetic", "kind_of_order_is_decided_in_this_method": false}, "notes_on_the_results": {"notes": ["No hyperfine field is given, since in our tests at Eu and Gd its contact part was 3 to 8 times the whole measured field.", "The remaining notes are on the crystal's structure and ground state.", "The magnetic order is undecided, since the lowest states are too close to rank with confidence.", "The gap depends on the order: in r²SCAN and on the same k-points, another state, with opposed spins and no net moment, has a gap that is 0.06 eV wider.", "The ground state's band edges weren't searched for again with spin–orbit coupling, so its gap with that may be too wide.", "Without spin–orbit coupling, a wide gap in r²SCAN of an oxide of Bi is typically within about 10% of the measured edge of absorption."]}, "run_times": {"this_property": ["r²SCAN single point with electric field gradients (40 atoms, 4×4×4 k-mesh, spin-polarised): 2.2 min on 16 vCPUs (AMD EPYC)."]}}